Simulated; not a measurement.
{"formula": "AgMgInF6", "space_group": "P4_2nm", "property": "band gap", "method": {"name": "HSE06, without phonons or spin–orbit coupling, but for the values that name the coupling", "program": "dft", "known_error": "In our tests on 80 compounds of Cu or Ag, HSE06 missed the measured gap by 0.35 eV on average, and was usually too narrow."}, "structure": {"cell": {"a": 5.036, "c": 9.84}, "sites": [["Ag", "2a", 0, 0, 0], ["Mg", "2a", 0, 0, 0.3309], ["In", "2a", 0, 0, 0.6697], ["F", "4c", 0.1721, 0.1721, 0.4954], ["F", "4c", 0.2102, 0.2102, 0.1954], ["F", "4c", 0.2222, 0.2222, 0.8083]], "relaxed_in": "r²SCAN", "starting_structure": "a calculated one from the Alexandria database"}, "values": {"band_gap_eV": 3.61, "gap_type": "indirect", "valence_top_at": "R", "conduction_bottom_at": "Γ", "least_direct_gap_eV": 3.86, "least_direct_gap_at": "Γ", "band_gap_with_spin_orbit_eV": 3.55}, "ground_state": {"method": "r²SCAN", "program": "dft", "energy_above_hull_meV_per_atom": 39, "band_gap_eV": 2.11, "magnetic_order": "none"}, "notes_on_the_results": {"notes": ["The gap with spin–orbit coupling is HSE06's, less the 0.06 eV that the coupling takes from the gap in r²SCAN on this structure."]}, "run_times": {"this_property": ["HSE06 single point with band energies (18 atoms, 75 k-points, bands at 5 k-points): 51 s on 16 vCPUs (AMD EPYC).", "r²SCAN+SOC single point with band energies (18 atoms, 75 k-points, with a search for the band edges over many further k-points): 49 s on 16 vCPUs (AMD EPYC).", "Together these used 27 vCPU-minutes.", "Of these, the runs added for a study of the band edges with spin–orbit coupling (methods run: r²SCAN+SOC) used 13 vCPU-minutes.", "A calculation may also rest on runs that weren't added for it."]}}